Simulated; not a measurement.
{"material": "NiSi₂ on AlSb(110)", "family": "semiconductors under one contact", "design": {"semiconductor": "AlSb", "face": "(110)", "contact": "NiSi2"}, "name": "NiSi₂ on AlSb(110)", "semiconductor": "AlSb", "semiconductor_face": "(110)", "contact": "NiSi2", "contact_structure": "fluorite type", "contact_space_group": "Fm-3m", "spin": "none, so any magnetic order is left out", "terminating_element": null, "segregated_element": null, "method": "Periodic cells of alternating semiconductor and contact, each with two interfaces and its own orientation of the contact, which takes the strain. The learned potential PET-MAD chose each cell's endings and arrangement. Our DFT code then relaxed all but the semiconductor's middle in r²SCAN (PAW, 480 eV). A barrier joins r²SCAN's Fermi level to the bulk's HSE06 band edges through the electrostatic potential in that middle, with spin–orbit coupling in the valence edge. It and the interface energy are means of the cell's two interfaces. The interface energy is against the bulk semiconductor and the strained contact, whose strain energy is the learned potential's, at the chemical potentials given, which are in the middle of any range that is left free, and against the pure element for any added atoms. That with no reservoir has each cell at the potentials that favour it least, of those that the two crystals allow. A relaxation has settled once its forces are under 0.12 eV/Å and the next step promises under 0.03 eV, or once they are under 0.35 eV/Å and two steps have gained under 0.03 eV.", "check_against_measurements": {"summary": "The calculated electron barriers were compared with 84 published values, for cleanly laid metals and a few silicides on 16 semiconductors, and their difference between two semiconductors under one contact was 0.42 eV off (root mean square), or 0.38 eV without two partly finished cases. Diamond, SiC, GaN and ZnO were then set aside, as their barriers had been 0.6 to 1.2 eV off in separate checks of changing the contact, and on the other eleven it was 0.30 eV off, against 0.58 eV for predicting none, with barriers that were 0.16 eV too low on average, and nearly 0.4 eV on ZnS, ZnTe and CdTe. The difference between two contacts on one III–V crystal was worse than predicting none, and so was that between two nitrides or other such compounds on Si or Ge. On Ge, counting a later comparison, six of the seven contacts that were calculated under 0.35 eV measure 0.49 to 0.60. The ordered alloys, InAs, GaSb, AlSb, AlP, BP, BAs, BeTe, CdSe, the polar faces of CdS, compound contacts on any of these but Si and Ge, hole barriers, interface energies and the effect of changing the face are unchecked.", "properties": {"electron barrier": {"bar": "missed, with an error in a change of 0.42 eV, against a bar of 0.40 and 1.50 for predicting no change, once two partly finished cases are counted", "least_change_taken_as_resolved": "0.45 eV"}}, "failed": {"a barrier's change between two contacts on one III–V crystal": "an error in a change of 0.22 eV, against a bar of 0.40 and 0.17 for predicting no change", "a barrier's change between two nitrides or other such compounds on Si or Ge": "an error in a change of 0.36 eV, against a bar of 0.40 and 0.26 for predicting no change"}}, "notes": ["every interface is clean and at 0 K; the search lets the outer 3 to 4 Å of each crystal mix, which for a reactive metal can take up most or all of the contact, as that may be only 11 Å thick", "the search is short and can miss the lowest arrangement, and the barriers have no image lowering or band bending", "the k-mesh is shifted to leave out the zone's centre, so states at a band's very edge aren't sampled; a negative barrier means that the Fermi level lies in the band, and its size is rough", "VASP supplied the band edges' small steps from the k-mesh to the true extrema, and the spin–orbit shift"], "electron_barrier_eV": 0.91, "hole_barrier_eV": 0.66, "hse06_band_gap_eV": 1.57, "interface_energy_J_per_m2": 0.83, "interface_energy_with_no_reservoir_J_per_m2": 1.12, "values_are": "means over the cells", "cells_without_a_result": 0, "barrier_standard_error_eV": 0.15, "barrier_standard_error_is": "from these cells' scatter", "chemical_potentials_against_the_elements_eV": {"Al": -0.27, "Sb": -0.27, "Ni": -0.53, "Si": -0.26}, "cells": [{"contact_face": "(110)", "contact_strains_percent": [-0.6, -0.6], "area_angstrom2": 81.0, "formula": "Al35Ni28Sb35Si50", "electron_barrier_eV": 1.06, "hole_barrier_eV": 0.51, "interface_energy_J_per_m2": 0.93, "k_mesh": [4, 4, 1], "largest_force_eV_per_angstrom": 0.061, "relaxation_settled": true, "thickest_mixed_layer_angstrom": 0.0, "contact_atoms": 78, "contact_atoms_over_3.6_angstrom_from_the_semiconductors": 51, "structure_from_the_learned_potential": {"lattice_angstrom": [[4.37, 6.18, 0.0], [-8.74, 6.18, 0.0], [-2.078, 5.785, 37.838]], "species": ["Ni", "Ni", "Ni", "Ni", "Si", "Si", "Si", "Si", "Si", "Si", "Si", "Si", "Si", "Si", "Ni", "Ni", "Ni", "Ni", "Si", "Al", "Al", "Sb", "Sb", "Al", "Al", "Sb", "Sb", "Al", "Sb", "Sb", "Al", "Sb", "Al", "Sb", "Al", "Al", "Al", "Al", "Sb", "Sb", "Sb", "Al", "Al", "Al", "Sb", "Sb", "Sb", "Al", "Al", "Al", "Sb", "Sb", "Sb", "Al", "Al", "Al", "Sb", "Sb", "Sb", "Al", "Al", "Al", "Sb", "Sb", "Sb", "Al", "Al", "Al", "Sb", "Sb", "Sb", "Sb", "Al", "Al", "Sb", "Sb", "Al", "Al", "Al", "Al", "Sb", "Sb", "Sb", "Sb", "Sb", "Sb", "Al", "Al", "Al", "Si", "Si", "Si", "Si", "Ni", "Ni", "Ni", "Si", "Ni", "Si", "Si", "Si", "Si", "Si", "Si", "Si", "Si", "Si", "Si", "Ni", "Ni", "Ni", "Ni", "Si", "Si", "Si", "Si", "Si", "Si", "Si", "Si", "Ni", "Ni", "Ni", "Ni", "Si", "Si", "Si", "Si", "Si", "Si", "Si", "Si", "Ni", "Ni", "Ni", "Ni", "Si", "Si", "Si", "Si", "Si", "Si", "Si", "Si", "Ni", "Ni", "Ni", "Ni"], "cartesian_positions_angstrom": [[-4.53, 8.586, -14.313], [-6.695, 5.488, -14.272], [-2.314, 2.38, -14.114], [-0.163, 5.492, -14.068], [-2.363, 9.359, -14.183], [-4.497, 10.932, -14.129], [-6.725, 7.786, -14.122], [-4.512, 6.259, -14.094], [2.05, 6.232, -14.016], [-0.165, 7.882, -14.011], [-0.118, 3.164, -13.992], [-2.412, 4.694, -13.981], [-5.551, 9.291, -12.339], [-5.624, 4.694, -12.301], [-1.495, 8.642, -12.293], [3.265, 5.398, -12.215], [1.108, 2.318, -12.195], [-3.575, 5.594, -12.171], [-3.626, 7.894, -12.212], [1.037, 4.677, -12.069], [-7.564, 6.172, -11.937], [-1.355, 1.714, -11.805], [-1.201, 6.257, -11.734], [-2.193, 9.419, -10.117], [-6.73, 8.911, -9.961], [-4.558, 10.749, -9.875], [-4.243, 4.714, -9.815], [-2.153, 3.12, -9.616], [0.078, 4.565, -9.456], [-2.187, 7.883, -7.781], [-4.38, 12.288, -7.672], [-6.548, 7.616, -7.637], [-4.272, 6.236, -7.614], [2.218, 7.668, -7.561], [-0.049, 6.336, -7.504], [-2.185, 9.27, -5.463], [-6.555, 9.27, -5.463], [-2.185, 3.09, -5.463], [-4.37, 4.635, -5.463], [-4.37, 10.816, -5.463], [0.0, 4.635, -5.463], [-4.37, 6.18, -3.278], [-4.37, 12.361, -3.278], [0.0, 6.18, -3.278], [-2.185, 7.725, -3.278], [-6.555, 7.725, -3.278], [2.185, 7.725, -3.278], [-2.185, 9.27, -1.092], [-6.555, 9.27, -1.092], [-2.185, 3.09, -1.092], [-4.37, 4.635, -1.092], [-4.37, 10.816, -1.092], [0.0, 4.635, -1.092], [-4.37, 6.18, 1.092], [-8.74, 6.18, 1.092], [0.0, 6.18, 1.092], [-2.185, 7.725, 1.092], [-6.555, 7.725, 1.092], [2.185, 7.725, 1.092], [-2.185, 9.27, 3.278], [-6.555, 9.27, 3.278], [-2.185, 3.09, 3.278], [-4.37, 4.635, 3.278], [-4.37, 10.816, 3.278], [0.0, 4.635, 3.278], [-4.37, 6.18, 5.463], [-8.74, 6.18, 5.463], [0.0, 6.18, 5.463], [-2.185, 7.725, 5.463], [-6.555, 7.725, 5.463], [2.185, 7.725, 5.463], [-4.366, 10.79, 7.628], [-2.165, 9.291, 7.632], [2.17, 3.089, 7.647], [-0.019, 4.612, 7.64], [-4.36, 4.66, 7.663], [-2.199, 3.063, 7.669], [-4.38, 6.332, 9.759], [-4.362, 12.313, 9.808], [-0.058, 6.154, 9.808], [-2.158, 7.766, 9.826], [2.178, 7.607, 9.813], [-6.621, 7.763, 9.872], [-4.205, 4.624, 11.753], [-4.364, 10.615, 11.883], [-0.089, 4.674, 12.03], [-2.087, 2.879, 12.024], [-2.065, 9.138, 12.13], [1.999, 3.002, 12.169], [-7.502, 5.85, 14.078], [-3.422, 7.512, 14.153], [-1.088, 1.298, 14.074], [-1.15, 5.908, 14.138], [3.442, 5.11, 14.194], [-3.424, 5.201, 14.204], [1.183, 1.894, 14.223], [-5.561, 4.381, 14.236], [-1.252, 8.25, 14.263], [-3.384, 2.771, 14.202], [-5.457, 8.916, 14.339], [2.126, 5.829, 15.907], [-0.005, 2.805, 15.94], [-2.25, 4.347, 15.994], [-0.069, 7.413, 16.048], [-4.42, 10.53, 16.104], [-4.418, 5.885, 16.114], [-6.608, 7.418, 16.133], [-2.253, 8.952, 16.154], [-2.248, 2.013, 16.08], [-0.09, 5.125, 16.113], [-6.611, 5.092, 16.239], [-4.417, 8.187, 16.275], [-3.316, 2.775, 17.97], [-7.72, 5.886, 18.059], [-1.141, 5.872, 17.988], [-5.542, 8.979, 18.062], [1.026, 4.338, 17.94], [-3.305, 7.406, 18.076], [-1.153, 1.243, 17.918], [-5.502, 4.32, 18.059], [3.209, 5.111, 18.001], [-1.132, 8.19, 18.044], [1.021, 2.02, 18.013], [-3.323, 5.09, 18.009], [2.138, 5.866, 19.894], [-2.243, 8.969, 19.942], [-0.048, 2.782, 19.891], [-4.427, 5.873, 19.929], [-6.608, 7.417, 19.913], [-2.235, 4.322, 19.895], [-4.428, 10.512, 19.921], [-0.046, 7.416, 19.907], [-4.426, 8.191, 19.952], [-0.053, 5.1, 19.888], [-6.614, 5.103, 19.962], [-2.231, 2.003, 19.866], [-5.496, 8.951, 21.891], [-1.16, 5.885, 21.779], [-7.687, 5.864, 21.919], [-3.355, 2.791, 21.76], [-5.53, 4.335, 21.885], [-1.115, 1.217, 21.741], [-3.331, 7.416, 21.869], [1.068, 4.309, 21.761], [-3.342, 5.099, 21.797], [1.06, 1.998, 21.782], [-1.157, 8.201, 21.808], [3.24, 5.09, 21.813]]}, "structure_relaxed_in_r2scan": {"lattice_angstrom": [[4.37, 6.18, 0.0], [-8.74, 6.18, 0.0], [-2.049, 5.762, 37.845]], "species": ["Ni", "Ni", "Ni", "Ni", "Si", "Si", "Si", "Si", "Si", "Si", "Si", "Si", "Si", "Si", "Ni", "Ni", "Ni", "Ni", "Si", "Al", "Al", "Sb", "Sb", "Al", "Al", "Sb", "Sb", "Al", "Sb", "Sb", "Al", "Sb", "Al", "Sb", "Al", "Al", "Al", "Al", "Sb", "Sb", "Sb", "Al", "Al", "Al", "Sb", "Sb", "Sb", "Al", "Al", "Al", "Sb", "Sb", "Sb", "Al", "Al", "Al", "Sb", "Sb", "Sb", "Al", "Al", "Al", "Sb", "Sb", "Sb", "Al", "Al", "Al", "Sb", "Sb", "Sb", "Sb", "Al", "Al", "Sb", "Sb", "Al", "Al", "Al", "Al", "Sb", "Sb", "Sb", "Sb", "Sb", "Sb", "Al", "Al", "Al", "Si", "Si", "Si", "Si", "Ni", "Ni", "Ni", "Si", "Ni", "Si", "Si", "Si", "Si", "Si", "Si", "Si", "Si", "Si", "Si", "Ni", "Ni", "Ni", "Ni", "Si", "Si", "Si", "Si", "Si", "Si", "Si", "Si", "Ni", "Ni", "Ni", "Ni", "Si", "Si", "Si", "Si", "Si", "Si", "Si", "Si", "Ni", "Ni", "Ni", "Ni", "Si", "Si", "Si", "Si", "Si", "Si", "Si", "Si", "Ni", "Ni", "Ni", "Ni"], "cartesian_positions_angstrom": [[-4.546, 8.594, -14.314], [-6.712, 5.481, -14.29], [-2.34, 2.39, -14.093], [-0.165, 5.494, -14.071], [-2.369, 9.353, -14.201], [-4.506, 10.936, -14.139], [-6.733, 7.78, -14.128], [-4.532, 6.272, -14.101], [2.042, 6.243, -14.018], [-0.191, 7.873, -14.045], [-0.136, 3.167, -13.976], [-2.409, 4.718, -13.99], [-5.561, 9.289, -12.336], [-5.642, 4.732, -12.314], [-1.479, 8.671, -12.306], [3.267, 5.394, -12.229], [1.103, 2.317, -12.204], [-3.583, 5.612, -12.176], [-3.63, 7.92, -12.21], [1.034, 4.68, -12.07], [-7.589, 6.184, -11.967], [-1.355, 1.693, -11.808], [-1.199, 6.286, -11.722], [-2.196, 9.424, -10.12], [-6.7, 8.89, -9.97], [-4.564, 10.753, -9.868], [-4.225, 4.68, -9.827], [-2.125, 3.1, -9.62], [0.113, 4.518, -9.443], [-2.185, 7.887, -7.777], [-4.371, 12.304, -7.666], [-6.533, 7.621, -7.63], [-4.264, 6.218, -7.626], [2.21, 7.668, -7.55], [-0.052, 6.316, -7.52], [-2.185, 9.27, -5.463], [-6.555, 9.27, -5.463], [-2.185, 3.09, -5.463], [-4.37, 4.635, -5.463], [-4.37, 10.816, -5.463], [0.0, 4.635, -5.463], [-4.37, 6.18, -3.278], [-4.37, 12.361, -3.278], [0.0, 6.18, -3.278], [-2.185, 7.725, -3.278], [-6.555, 7.725, -3.278], [2.185, 7.725, -3.278], [-2.185, 9.27, -1.092], [-6.555, 9.27, -1.092], [-2.185, 3.09, -1.092], [-4.37, 4.635, -1.092], [-4.37, 10.816, -1.092], [0.0, 4.635, -1.092], [-4.37, 6.18, 1.092], [-8.74, 6.18, 1.092], [0.0, 6.18, 1.092], [-2.185, 7.725, 1.092], [-6.555, 7.725, 1.092], [2.185, 7.725, 1.092], [-2.185, 9.27, 3.278], [-6.555, 9.27, 3.278], [-2.185, 3.09, 3.278], [-4.37, 4.635, 3.278], [-4.37, 10.816, 3.278], [0.0, 4.635, 3.278], [-4.37, 6.18, 5.463], [-8.74, 6.18, 5.463], [0.0, 6.18, 5.463], [-2.185, 7.725, 5.463], [-6.555, 7.725, 5.463], [2.185, 7.725, 5.463], [-4.36, 10.807, 7.628], [-2.16, 9.305, 7.625], [2.177, 3.098, 7.658], [-0.02, 4.61, 7.632], [-4.363, 4.679, 7.653], [-2.206, 3.074, 7.667], [-4.372, 6.358, 9.751], [-4.347, 12.35, 9.805], [-0.059, 6.157, 9.797], [-2.147, 7.787, 9.804], [2.174, 7.619, 9.797], [-6.61, 7.814, 9.901], [-4.205, 4.638, 11.729], [-4.348, 10.644, 11.868], [-0.166, 4.696, 12.042], [-2.136, 2.869, 12.03], [-2.05, 9.158, 12.117], [1.98, 3.066, 12.218], [-7.515, 5.816, 14.064], [-3.426, 7.475, 14.146], [-1.082, 1.254, 14.041], [-1.199, 5.926, 14.142], [3.41, 5.054, 14.186], [-3.444, 5.183, 14.203], [1.18, 1.858, 14.239], [-5.573, 4.387, 14.241], [-1.279, 8.264, 14.258], [-3.431, 2.788, 14.215], [-5.437, 8.846, 14.348], [2.132, 5.841, 15.918], [-0.016, 2.794, 15.946], [-2.24, 4.335, 15.963], [-0.074, 7.408, 16.03], [-4.438, 10.502, 16.096], [-4.438, 5.878, 16.102], [-6.592, 7.405, 16.145], [-2.25, 8.946, 16.17], [-2.256, 2.012, 16.066], [-0.084, 5.126, 16.083], [-6.636, 5.079, 16.253], [-4.4, 8.175, 16.3], [-3.305, 2.762, 17.963], [-7.729, 5.882, 18.068], [-1.122, 5.852, 17.976], [-5.549, 8.978, 18.062], [1.019, 4.333, 17.918], [-3.292, 7.393, 18.082], [-1.162, 1.242, 17.906], [-5.504, 4.299, 18.053], [3.204, 5.11, 18.0], [-1.118, 8.164, 18.051], [1.012, 2.018, 18.018], [-3.317, 5.082, 17.996], [2.142, 5.862, 19.898], [-2.236, 8.958, 19.942], [-0.048, 2.772, 19.898], [-4.422, 5.87, 19.922], [-6.603, 7.4, 19.904], [-2.231, 4.311, 19.889], [-4.423, 10.504, 19.912], [-0.039, 7.4, 19.915], [-4.42, 8.186, 19.953], [-0.048, 5.087, 19.89], [-6.602, 5.086, 19.966], [-2.231, 1.998, 19.864], [-5.488, 8.937, 21.909], [-1.156, 5.874, 21.784], [-7.676, 5.851, 21.92], [-3.344, 2.783, 21.763], [-5.52, 4.322, 21.892], [-1.11, 1.207, 21.737], [-3.331, 7.409, 21.884], [1.078, 4.285, 21.753], [-3.336, 5.094, 21.79], [1.072, 1.973, 21.766], [-1.154, 8.193, 21.814], [3.252, 5.076, 21.806]]}}, {"contact_face": "(100)", "contact_strains_percent": [-0.6, -6.3], "area_angstrom2": 81.0, "formula": "Al38Ni31Sb36Si48", "electron_barrier_eV": 0.76, "hole_barrier_eV": 0.81, "interface_energy_J_per_m2": 0.73, "k_mesh": [4, 4, 1], "largest_force_eV_per_angstrom": 0.077, "relaxation_settled": true, "thickest_mixed_layer_angstrom": 0.3, "contact_atoms": 79, "contact_atoms_over_3.6_angstrom_from_the_semiconductors": 43, "structure_from_the_learned_potential": {"lattice_angstrom": [[4.37, 6.18, 0.0], [-8.74, 6.18, 0.0], [-1.993, 3.824, 38.417]], "species": ["Ni", "Ni", "Ni", "Ni", "Ni", "Ni", "Si", "Si", "Si", "Si", "Si", "Si", "Si", "Si", "Si", "Si", "Si", "Si", "Ni", "Ni", "Ni", "Ni", "Ni", "Ni", "Al", "Sb", "Al", "Al", "Al", "Sb", "Sb", "Sb", "Sb", "Al", "Al", "Sb", "Al", "Sb", "Al", "Al", "Al", "Sb", "Sb", "Al", "Al", "Al", "Sb", "Sb", "Sb", "Al", "Al", "Al", "Sb", "Sb", "Sb", "Al", "Al", "Al", "Sb", "Sb", "Sb", "Al", "Al", "Al", "Sb", "Sb", "Sb", "Al", "Al", "Al", "Sb", "Sb", "Sb", "Al", "Al", "Al", "Sb", "Sb", "Sb", "Sb", "Al", "Al", "Sb", "Al", "Sb", "Al", "Sb", "Sb", "Al", "Sb", "Al", "Sb", "Sb", "Al", "Ni", "Al", "Al", "Sb", "Al", "Ni", "Ni", "Ni", "Ni", "Ni", "Ni", "Si", "Si", "Si", "Si", "Si", "Si", "Si", "Si", "Si", "Si", "Si", "Si", "Ni", "Ni", "Ni", "Ni", "Ni", "Ni", "Si", "Si", "Si", "Si", "Si", "Si", "Si", "Si", "Si", "Si", "Si", "Si", "Ni", "Ni", "Ni", "Ni", "Ni", "Ni", "Si", "Si", "Si", "Si", "Si", "Si", "Si", "Si", "Si", "Si", "Si", "Si"], "cartesian_positions_angstrom": [[-1.934, 8.3, -16.63], [-4.072, 5.207, -16.597], [-4.806, 10.384, -16.442], [0.92, 6.272, -16.408], [-6.987, 7.274, -16.395], [-1.264, 3.258, -16.381], [-0.818, 9.837, -15.377], [-3.033, 6.778, -15.336], [-5.86, 8.804, -15.009], [-2.38, 1.701, -14.997], [-0.549, 7.314, -15.023], [-3.675, 11.865, -14.967], [-3.349, 9.302, -15.021], [2.439, 5.23, -14.986], [-5.513, 6.182, -14.974], [0.259, 2.191, -14.896], [-0.194, 4.775, -14.848], [-2.715, 4.269, -14.835], [3.533, 6.777, -13.741], [-2.035, 10.65, -13.732], [0.31, 8.977, -13.697], [-4.259, 7.626, -13.677], [1.425, 3.72, -13.636], [-1.836, 6.02, -13.62], [-4.22, 5.249, -12.654], [-2.028, 8.341, -12.369], [-7.694, 5.93, -12.319], [2.733, 5.121, -12.24], [0.014, 5.407, -12.18], [-6.196, 8.155, -12.015], [1.767, 7.7, -11.987], [-4.32, 4.717, -9.945], [-4.328, 10.972, -9.895], [-2.142, 9.352, -9.855], [-2.275, 3.0, -9.752], [-0.051, 4.448, -9.706], [-6.467, 9.302, -9.649], [-2.189, 7.762, -7.696], [-4.316, 6.154, -7.677], [-0.063, 6.148, -7.647], [-0.003, 0.058, -7.623], [2.124, 7.661, -7.601], [-6.492, 7.674, -7.581], [-2.185, 9.27, -5.463], [-6.555, 9.27, -5.463], [-2.185, 3.09, -5.463], [-4.37, 4.635, -5.463], [-4.37, 10.816, -5.463], [0.0, 4.635, -5.463], [-4.37, 6.18, -3.278], [-4.37, 12.361, -3.278], [0.0, 6.18, -3.278], [-2.185, 7.725, -3.278], [-6.555, 7.725, -3.278], [2.185, 7.725, -3.278], [-2.185, 9.27, -1.092], [-6.555, 9.27, -1.092], [-2.185, 3.09, -1.092], [-4.37, 4.635, -1.092], [-4.37, 10.816, -1.092], [0.0, 4.635, -1.092], [-4.37, 6.18, 1.092], [-8.74, 6.18, 1.092], [0.0, 6.18, 1.092], [-2.185, 7.725, 1.092], [-6.555, 7.725, 1.092], [2.185, 7.725, 1.092], [-2.185, 9.27, 3.278], [-6.555, 9.27, 3.278], [-2.185, 3.09, 3.278], [-4.37, 4.635, 3.278], [-4.37, 10.816, 3.278], [0.0, 4.635, 3.278], [-4.37, 6.18, 5.463], [-8.74, 6.18, 5.463], [0.0, 6.18, 5.463], [-2.185, 7.725, 5.463], [-6.555, 7.725, 5.463], [2.185, 7.725, 5.463], [-4.347, 4.523, 7.537], [2.224, 3.159, 7.607], [-2.246, 9.315, 7.609], [-0.016, 4.587, 7.644], [-2.165, 3.029, 7.668], [-4.375, 10.927, 7.738], [-4.28, 6.103, 9.616], [-6.393, 7.703, 9.715], [-2.195, 7.749, 9.757], [-0.084, 6.108, 9.804], [2.045, 7.734, 9.937], [-0.024, 0.115, 9.987], [-5.158, 10.69, 11.934], [-4.494, 4.872, 11.955], [-4.668, 7.947, 12.075], [-0.985, 0.805, 12.204], [-1.71, 8.793, 12.213], [-7.45, 7.409, 12.254], [-0.332, 5.034, 12.298], [-2.939, 2.182, 12.514], [-0.118, 2.679, 13.608], [-3.608, 9.48, 13.626], [-5.696, 6.49, 13.643], [1.937, 5.495, 13.654], [-2.611, 4.364, 13.64], [-0.453, 7.321, 13.669], [-1.07, 0.874, 14.666], [-6.86, 4.914, 14.803], [-3.864, 2.833, 14.901], [-7.251, 7.583, 14.897], [-2.056, 8.476, 14.916], [-4.648, 8.0, 14.962], [-5.1, 10.623, 14.927], [-1.701, 5.96, 15.0], [1.1, 3.933, 15.039], [-4.21, 5.43, 15.006], [-1.391, 3.426, 15.26], [0.812, 6.475, 15.287], [-8.358, 6.02, 16.271], [-5.343, 3.864, 16.334], [-6.142, 9.062, 16.397], [-2.466, 1.867, 16.508], [-3.153, 6.988, 16.432], [-0.32, 4.96, 16.585], [-5.026, 10.632, 17.659], [-2.064, 8.537, 17.713], [0.791, 6.514, 17.839], [-7.228, 7.5, 17.675], [-4.272, 5.423, 17.695], [-1.411, 3.411, 17.853], [1.182, 3.898, 17.861], [-4.651, 8.023, 17.759], [-1.769, 5.996, 17.95], [-0.996, 0.814, 17.841], [-6.848, 4.944, 17.664], [-3.946, 2.897, 17.915], [-5.737, 6.45, 19.092], [-2.865, 4.454, 19.285], [0.085, 2.367, 19.182], [-3.54, 9.585, 19.068], [-0.661, 7.532, 19.281], [2.264, 5.457, 19.171], [-4.619, 8.013, 20.414], [-1.759, 5.992, 20.683], [1.17, 3.915, 20.509], [-6.815, 4.908, 20.446], [-3.944, 2.894, 20.637], [-1.027, 0.833, 20.488], [-7.175, 7.49, 20.508], [-4.327, 5.486, 20.702], [-1.36, 3.407, 20.673], [-4.999, 10.579, 20.5], [-2.144, 8.57, 20.655], [0.822, 6.477, 20.681]]}, "structure_relaxed_in_r2scan": {"lattice_angstrom": [[4.37, 6.18, 0.0], [-8.74, 6.18, 0.0], [-1.98, 3.819, 38.441]], "species": ["Ni", "Ni", "Ni", "Ni", "Ni", "Ni", "Si", "Si", "Si", "Si", "Si", "Si", "Si", "Si", "Si", "Si", "Si", "Si", "Ni", "Ni", "Ni", "Ni", "Ni", "Ni", "Al", "Sb", "Al", "Al", "Al", "Sb", "Sb", "Sb", "Sb", "Al", "Al", "Sb", "Al", "Sb", "Al", "Al", "Al", "Sb", "Sb", "Al", "Al", "Al", "Sb", "Sb", "Sb", "Al", "Al", "Al", "Sb", "Sb", "Sb", "Al", "Al", "Al", "Sb", "Sb", "Sb", "Al", "Al", "Al", "Sb", "Sb", "Sb", "Al", "Al", "Al", "Sb", "Sb", "Sb", "Al", "Al", "Al", "Sb", "Sb", "Sb", "Sb", "Al", "Al", "Sb", "Al", "Sb", "Al", "Sb", "Sb", "Al", "Sb", "Al", "Sb", "Sb", "Al", "Ni", "Al", "Al", "Sb", "Al", "Ni", "Ni", "Ni", "Ni", "Ni", "Ni", "Si", "Si", "Si", "Si", "Si", "Si", "Si", "Si", "Si", "Si", "Si", "Si", "Ni", "Ni", "Ni", "Ni", "Ni", "Ni", "Si", "Si", "Si", "Si", "Si", "Si", "Si", "Si", "Si", "Si", "Si", "Si", "Ni", "Ni", "Ni", "Ni", "Ni", "Ni", "Si", "Si", "Si", "Si", "Si", "Si", "Si", "Si", "Si", "Si", "Si", "Si"], "cartesian_positions_angstrom": [[-1.956, 8.301, -16.62], [-4.082, 5.211, -16.601], [-4.808, 10.4, -16.445], [0.912, 6.253, -16.405], [-6.993, 7.287, -16.394], [-1.273, 3.256, -16.382], [-0.821, 9.842, -15.374], [-3.046, 6.771, -15.324], [-5.872, 8.829, -14.988], [-2.385, 1.688, -14.975], [-0.558, 7.311, -15.033], [-3.681, 11.877, -14.95], [-3.36, 9.314, -15.024], [2.449, 5.25, -14.982], [-5.524, 6.19, -14.98], [0.265, 2.217, -14.905], [-0.206, 4.779, -14.818], [-2.725, 4.276, -14.854], [3.549, 6.803, -13.718], [-2.054, 10.661, -13.738], [0.325, 8.955, -13.706], [-4.294, 7.659, -13.686], [1.417, 3.75, -13.618], [-1.831, 6.012, -13.618], [-4.261, 5.261, -12.679], [-2.042, 8.334, -12.398], [-7.684, 5.908, -12.312], [2.715, 5.157, -12.256], [-0.008, 5.437, -12.175], [-6.206, 8.141, -12.019], [1.762, 7.722, -11.976], [-4.311, 4.704, -9.958], [-4.318, 10.954, -9.882], [-2.134, 9.333, -9.866], [-2.252, 3.002, -9.743], [-0.029, 4.456, -9.706], [-6.46, 9.299, -9.662], [-2.175, 7.753, -7.689], [-4.316, 6.15, -7.69], [-0.044, 6.147, -7.649], [0.008, 0.052, -7.627], [2.142, 7.665, -7.586], [-6.491, 7.68, -7.579], [-2.185, 9.27, -5.463], [-6.555, 9.27, -5.463], [-2.185, 3.09, -5.463], [-4.37, 4.635, -5.463], [-4.37, 10.816, -5.463], [0.0, 4.635, -5.463], [-4.37, 6.18, -3.278], [-4.37, 12.361, -3.278], [0.0, 6.18, -3.278], [-2.185, 7.725, -3.278], [-6.555, 7.725, -3.278], [2.185, 7.725, -3.278], [-2.185, 9.27, -1.092], [-6.555, 9.27, -1.092], [-2.185, 3.09, -1.092], [-4.37, 4.635, -1.092], [-4.37, 10.816, -1.092], [0.0, 4.635, -1.092], [-4.37, 6.18, 1.092], [-8.74, 6.18, 1.092], [0.0, 6.18, 1.092], [-2.185, 7.725, 1.092], [-6.555, 7.725, 1.092], [2.185, 7.725, 1.092], [-2.185, 9.27, 3.278], [-6.555, 9.27, 3.278], [-2.185, 3.09, 3.278], [-4.37, 4.635, 3.278], [-4.37, 10.816, 3.278], [0.0, 4.635, 3.278], [-4.37, 6.18, 5.463], [-8.74, 6.18, 5.463], [0.0, 6.18, 5.463], [-2.185, 7.725, 5.463], [-6.555, 7.725, 5.463], [2.185, 7.725, 5.463], [-4.339, 4.558, 7.56], [2.229, 3.16, 7.599], [-2.228, 9.333, 7.596], [-0.009, 4.58, 7.627], [-2.167, 3.031, 7.687], [-4.369, 10.932, 7.727], [-4.264, 6.16, 9.641], [-6.408, 7.714, 9.709], [-2.143, 7.744, 9.704], [-0.064, 6.088, 9.804], [2.059, 7.715, 9.946], [-0.005, 0.115, 9.994], [-5.178, 10.674, 11.882], [-4.541, 4.887, 11.967], [-4.626, 7.894, 12.171], [-0.979, 0.81, 12.216], [-1.764, 8.764, 12.183], [-7.437, 7.407, 12.264], [-0.377, 5.059, 12.309], [-2.945, 2.192, 12.52], [-0.09, 2.692, 13.601], [-3.618, 9.482, 13.604], [-5.738, 6.482, 13.671], [1.958, 5.443, 13.645], [-2.631, 4.368, 13.622], [-0.466, 7.342, 13.644], [-1.071, 0.869, 14.639], [-6.875, 4.894, 14.825], [-3.861, 2.834, 14.893], [-7.265, 7.593, 14.915], [-2.061, 8.486, 14.885], [-4.652, 8.003, 14.968], [-5.104, 10.607, 14.921], [-1.71, 5.975, 14.974], [1.105, 3.926, 15.054], [-4.208, 5.438, 14.977], [-1.4, 3.412, 15.239], [0.818, 6.48, 15.249], [-8.379, 6.021, 16.266], [-5.333, 3.859, 16.324], [-6.144, 9.048, 16.416], [-2.468, 1.86, 16.505], [-3.15, 7.003, 16.429], [-0.331, 4.964, 16.558], [-5.036, 10.632, 17.675], [-2.055, 8.54, 17.729], [0.789, 6.51, 17.839], [-7.235, 7.49, 17.703], [-4.269, 5.423, 17.699], [-1.406, 3.408, 17.857], [1.17, 3.903, 17.856], [-4.648, 8.019, 17.767], [-1.771, 6.003, 17.939], [-1.002, 0.819, 17.841], [-6.847, 4.943, 17.648], [-3.948, 2.896, 17.902], [-5.738, 6.434, 19.112], [-2.866, 4.453, 19.289], [0.086, 2.368, 19.191], [-3.541, 9.593, 19.065], [-0.653, 7.525, 19.293], [2.258, 5.455, 19.184], [-4.613, 8.014, 20.438], [-1.755, 5.991, 20.702], [1.171, 3.914, 20.54], [-6.818, 4.895, 20.483], [-3.941, 2.89, 20.66], [-1.027, 0.834, 20.512], [-7.18, 7.49, 20.523], [-4.328, 5.477, 20.717], [-1.354, 3.412, 20.666], [-4.998, 10.578, 20.508], [-2.145, 8.57, 20.646], [0.828, 6.484, 20.684]]}}], "notes_on_the_results": {"notes": ["the search could add or remove atoms at the chemical potentials given, as if from a reservoir, and the interface energy includes what that gained; had the two crystals been their only source, with pure elements left over, the same cells would give 1.12 J/m², or less if those elements reacted in turn"]}, "run_times": ["structure search with the learned potential PET-MAD, 3 runs (114 to 153 atoms): 441 to 1,104 s each on 16 vCPUs (AMD EPYC, Intel Xeon).", "r²SCAN relaxation in our DFT code, 2 runs (148 to 153 atoms): 99 to 121 s each on 16 vCPUs (AMD EPYC).", "r²SCAN single point in our DFT code (148 atoms): 793 s on 16 vCPUs (AMD EPYC).", "r²SCAN single point in our DFT code (153 atoms): 202 s on 16 vCPUs (AMD EPYC)."]}